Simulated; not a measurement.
{"formula": "CaMg2WO6", "space_group": "R3", "property": "electronic permittivity and Born charges", "method": {"name": "HSE06 perturbation theory, with the ions held, on the structure from r²SCAN", "program": "dft", "known_error": "In our tests of HSE06 on 19 crystals without moments, the electronic permittivity was typically 2% from the measured one, and at worst 35% too low."}, "notes": ["The indices and the reflectance, at normal incidence, hold well below the gap and above the vibrations, and the polarisability is by Clausius and Mossotti's relation. A single permittivity is a mean over directions, and the single index and the reflectance follow from the mean electronic permittivity. The principal indices are listed lowest first, and the birefringence is their spread.", "Tensors have x along a and y in the plane of a and b, and a Born tensor is that of the atom at its site's listed position, with a row for each direction of the field. An element's sites are numbered in the structure's order.", "The structure's stability wasn't tested in HSE06.", "The values leave out spin–orbit coupling.", "The remaining notes are on the crystal's structure and ground state.", "In a wide-gap oxide of Ti, V, Nb, Ta, Mo or W, the gap in r²SCAN is typically 0 to 15% below the measured edge of absorption, by our tests.", "With spin–orbit coupling a gap in r²SCAN is usually too narrow, so it needn't be nearer the real one than the gap without."], "structure": {"cell": {"a": 5.282, "c": 14.267}, "sites": [["Ca", "3a", 0, 0, 0], ["Mg", "3a", 0, 0, 0.217], ["Mg", "3a", 0, 0, 0.7192], ["W", "3a", 0, 0, 0.5173], ["O", "9b", 0.0258, 0.3445, 0.121], ["O", "9b", 0.0767, 0.7054, 0.2761]], "relaxed_in": "r²SCAN", "starting_structure": "a calculated one from the Alexandria database"}, "values": {"electronic_permittivity": 3.64, "refractive_index": 1.91, "principal_refractive_indices": [1.885, 1.92, 1.92], "birefringence": 0.035, "reflectance_below_the_gap": 0.098, "electronic_polarisability_Å3_per_formula_unit": 12.8, "electronic_permittivity_tensor": [[3.69, 0, 0], [0, 3.69, 0], [0, 0, 3.55]], "born_charges_e": [{"site": "Ca", "mean": 2.69, "tensor": [[2.71, 0.38, 0], [-0.38, 2.71, 0], [0, 0, 2.65]]}, {"site": "Mg1", "mean": 2.0, "tensor": [[2.37, 0.07, 0], [-0.07, 2.37, 0], [0, 0, 1.27]]}, {"site": "Mg2", "mean": 2.25, "tensor": [[1.99, -0.35, 0], [0.35, 1.99, 0], [0, 0, 2.76]]}, {"site": "W", "mean": 6.59, "tensor": [[6.79, -0.18, 0], [0.18, 6.79, 0], [0, 0, 6.2]]}, {"site": "O1", "mean": -2.29, "tensor": [[-1.84, -0.71, -0.51], [-0.69, -2.99, -0.86], [-0.62, -1.07, -2.03]]}, {"site": "O2", "mean": -2.23, "tensor": [[-2.79, 0.1, 1.01], [0.03, -1.63, 0.11], [0.75, 0.18, -2.27]]}]}, "ground_state": {"method": "r²SCAN", "program": "dft", "energy_above_hull_meV_per_atom": 83, "magnetic_order": "none"}, "run_times": {"this_property": ["HSE06 single point (10 atoms, 25 k-points): 11 s on 16 vCPUs (Intel Xeon).", "HSE06 DFPT permittivity and Born charges with their ground state (10 atoms, 25 k-points, further k-points of its own for the field's response): 37 s on 16 vCPUs (Intel Xeon).", "Together these used 13 vCPU-minutes."]}}